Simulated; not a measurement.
{"formula": "Gd3VO7", "space_group": "C222_1", "property": "relaxed structure and formation energy", "method": {"name": "r²SCAN", "program": "dft", "known_error": "On oxides and halides in our tests, it missed measured formation enthalpies by 0.07 eV per atom and volumes by 1% on average. Its competing phases and elements may have used one too. Put on one zero, their energies agreed within 0.13 meV per atom in nine of ten, but about one magnetic run in fifty ended in another state."}, "notes": ["A learned potential took the relaxation's first steps, and DFT finished it. No distortion of lower symmetry was looked for, except any that an order of spins or orbitals brings, so the crystal may be unstable against one.", "The hull is built from a list of measured and predicted phases of these elements, in the same method. Most of those were relaxed by a learned potential and then loosely by DFT, which in a few left the potential's cell as it was.", "In our tests the cohesive energies of 22 transition metals missed by 0.4 eV per atom on average, and a compound carries its elements' errors in proportion.", "A label such as Gd1 counts that element's sites, in the structure's order.", "The formation energy is relative to ferromagnetic hcp Gd, bcc V and O₂ molecules.", "The gap in r²SCAN is typically 20 to 30% too narrow, by our tests.", "r²SCAN can choose the wrong magnetic order, or give one to a crystal that really has none."], "caution": "Some of these results are doubtful; see the notes after them.", "values": {"formation_energy_eV_per_atom": -3.39, "energy_above_hull_meV_per_atom": 75, "cohesive_energy_eV_per_atom": 6.72, "band_gap_eV": 1.75, "gap_is_direct": false, "least_direct_gap_eV": 1.84, "density_g_per_cm3": 7.27, "volume_Å3_per_atom": 13.18, "magnetic_order": "antiferromagnetic", "kind_of_order_is_decided_in_this_method": false, "net_moment_μB_per_formula_unit": 0.0, "dimensions_of_bonding": 3, "is_polar": false, "nearest_neighbours_Å": {"V–O": 1.76, "Gd–O": 2.23}, "neighbours": {"Gd1": "8 O (4 at 2.31, 2 at 2.37 and 2 at 3.23 Å)", "Gd2": "7 O at 2.23 to 2.50 Å", "V": "6 O (2 at 1.76, 2 at 1.93 and 2 at 2.01 Å) [VO₆ octahedron, uneven bonds, angles 79 to 98°]", "O1 and O3": "4 Gd at 2.23 to 2.37 Å", "O2": "2 V at 1.93 Å (145° apart) and 2 Gd at 2.50 Å", "O4": "1 V at 1.76 Å and 3 Gd (1 at 2.37, 1 at 2.41 and 1 at 3.23 Å)", "O5": "1 V at 2.01 Å and 3 Gd (1 at 2.30, 1 at 2.31 and 1 at 2.37 Å)"}, "shortest_distances_of_other_pairs_Å": {"Gd–V": 3.39, "Gd–Gd": 3.48, "V–V": 3.67}, "lowest_mixture_of_other_formulas": [{"formula": "GdVO4", "space_group": "I4_1/amd", "share_of_atoms": 0.545, "formation_energy_eV_per_atom": -3.251, "structure_is_from": "the Materials Project"}, {"formula": "Gd2O3", "space_group": "Ia-3", "share_of_atoms": 0.455, "formation_energy_eV_per_atom": -3.722, "structure_is_from": "the Materials Project"}], "energy_above_that_mixture_meV_per_atom": 75}, "structure": {"cell": {"a": 7.574, "b": 10.435, "c": 7.337}, "sites": [["Gd", "4a", 0.0502, 0, 0], ["Gd", "8c", 0.2306, 0.2726, 0.7631], ["V", "4a", 0.5086, 0, 0], ["O", "4b", 0, 0.1296, 0.25], ["O", "4b", 0, 0.556, 0.25], ["O", "4b", 0, 0.8604, 0.25], ["O", "8c", 0.1612, 0.3776, 0.0475], ["O", "8c", 0.1961, 0.3777, 0.4795]], "relaxed_in": "r²SCAN", "before_relaxation": {"source": "a guess, made by putting other elements into another crystal's structure, and relaxing or resizing it with learned potentials", "space_group": "C222_1", "cell": {"a": 7.529, "b": 10.43, "c": 7.369}, "sites": [["Gd", "4a", 0.046, 0, 0], ["Gd", "8c", 0.2307, 0.2722, 0.7635], ["V", "4a", 0.5065, 0, 0], ["O", "4b", 0, 0.1299, 0.25], ["O", "4b", 0, 0.5564, 0.25], ["O", "4b", 0, 0.8617, 0.25], ["O", "8c", 0.163, 0.3772, 0.0477], ["O", "8c", 0.1975, 0.3776, 0.4807]]}}, "notes_on_the_results": {"notes": ["Learned potentials relaxed some other structures of this formula and put them higher, and DFT didn't calculate them, so one may still be lower. The nearest is in space group Cmcm, and is estimated to lie about 10 meV per atom higher.", "The relaxed crystal is itself among the listed phases, one built by analogy with a form of Gd₃NbO₇.", "The magnetic order is undecided, since the lowest states are too close to rank with confidence.", "The gap depends on the order: in r²SCAN and on the same k-points, another state, with a net moment of 7.0 μB per formula unit, has a gap that is 0.13 eV narrower.", "The band gap is indirect, from the zone-boundary point k = (0, 1, 0) to Γ. The least direct gap lies at Γ. Here k is in the reciprocal axes of the conventional cell."]}, "run_times": {"relaxation_and_ground_state": ["The learned potential PET-OMat, first guess at the structure, which DFT may not use (22 atoms): 9 s on 4 vCPUs (AMD EPYC).", "r²SCAN single point, 10 runs (22 atoms, spin-polarised): from 17 s to 33 s (both of those: 36 k-points, light settings) on 4 vCPUs (AMD EPYC), summing to 4.6 min.", "r²SCAN single point, 13 runs (spin-polarised): from 10 s (22 atoms, 36 k-points, light settings) to 32 s (22 atoms, 128 k-points) on 16 vCPUs (AMD EPYC), summing to 4.5 min.", "r²SCAN relaxation (22 atoms, 36 k-points, spin-polarised, 6 steps): 25 s on 16 vCPUs (AMD EPYC).", "r²SCAN single point with band energies, 2 runs (22 atoms, 128 k-points, spin-polarised): 36 s (bands at 10 k-points) and 59 s (bands at 74 k-points) on 16 vCPUs (AMD EPYC).", "Together these used 2.1 vCPU-hours."]}}